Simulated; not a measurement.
{"material": "amorphous Mg₀.₈Sn₀.₂O₁.₂ on GaN", "family": "amorphous insulators on GaN and silicon carbide", "design": {"channel": "GaN", "host": "Mg", "guest": "Sn", "share": 0.2, "nitrogen": 0}, "what": "one cell of amorphous Mg₀.₈Sn₀.₂O₁.₂", "formula": "Mg44Sn11O66", "method": "Quenched from the melt with the learned potential PET-MAD, which also gave the vibrations, and relaxed with its cell in r²SCAN (our DFT code). The gap with vibrations is from one snapshot, so its difference from the gap at rest is noisy. A gap is at Γ. It passes over one filled level for every 20 anions, and up to as many empty ones that are spread over fewer than ten atoms. The optical permittivity is from r²SCAN in VASP.", "check_against_measurements": {"summary": "Barriers for holes were compared with 18 photoemission values from three groups, mostly of simple oxides on GaN. A change of insulator within one group's values was 0.63 eV off, against 1.03 eV for predicting no change, but among the metal oxides alone it was hardly better than predicting no change. Barriers for electrons failed the same check (1.6 eV off, no better than no change), and oxynitrides, the interface's own dipole and the other properties are unchecked.", "properties": {"barrier for holes": {"bar": "missed, with an error in a change of 0.63 eV, where 0.5 was allowed and predicting no change gives 1.03", "least_change_taken_as_resolved": "0.65 eV"}}, "failed": {"barrier for electrons": "an error in a change of 1.63 eV, against a bar of 0.50 and 1.60 for predicting no change"}}, "known_limit": "Against 12 measured cases on GaN and SiC, ten of this method's conduction edges were within about 0.8 eV, as often high as low. MgO's was about 3 eV too low, and that of an oxide of Al and Ti 1.5 eV too high. So a change in the barrier for electrons between insulators was no better than predicting none.", "caveats": ["By our own rule, a cell is partly crystallised if its cations' strongest Bragg peak is over half a perfect crystal's. Glassy ones have 0.15 to 0.4 of it, and some lie between.", "The hybrid's gaps of these glasses can miss those of real films by about 2 eV either way. Silica's is 9.9 eV against a measured 8.9 (Afanas'ev and Stesmans, 2000), and MgO's barriers on GaN are 2.3 eV for holes and 0.1 for electrons, against a measured 1.2 and 2.8 (Supardan and colleagues, 2019)."], "quench_ps": 13.8, "partly_crystallised": false, "density_g_cm3": 3.922, "optical_permittivity_zz": 3.191, "gap_ev": {"r2scan": 2.613, "hse06": 3.595, "dielectric_dependent_pbe0": 4.918, "dielectric_dependent_pbe0_with_vibrations": 4.747}, "cations": {"Mg": {"anions_around": 4.795, "median_bond_angstrom": 2.044}, "Sn": {"anions_around": 5.455, "median_bond_angstrom": 2.05}}, "largest_force_left_ev_angstrom": 0.045, "structure_from_learned_potential": {"lattice_angstrom": [[11.322, 0.0, 0.0], [0.0, 11.322, 0.0], [0.0, 0.0, 11.322]], "sites_fractional": [["Mg", 0.6062, 0.0867, 0.0307], ["Mg", 0.9867, 0.6138, 0.4697], ["O", 0.4182, 0.5414, 0.1828], ["Mg", 0.8815, 0.8441, 0.4872], ["O", 0.5951, 0.057, 0.3938], ["O", 0.175, 0.0061, 0.4899], ["O", 0.6233, 0.7728, 0.3122], ["Mg", 0.7219, 0.3386, 0.9432], ["Mg", 0.8725, 0.3905, 0.5294], ["O", 0.7682, 0.6761, 0.1113], ["Mg", 0.4488, 0.1651, 0.3396], ["O", 0.07, 0.9764, 0.2285], ["Mg", 0.6581, 0.4035, 0.193], ["O", 0.2016, 0.1814, 0.0383], ["O", 0.4385, 0.1071, 0.9615], ["O", 0.322, 0.016, 0.2492], ["Mg", 0.0512, 0.1501, 0.5346], ["Sn", 0.1577, 0.3889, 0.409], ["O", 0.8822, 0.049, 0.8033], ["Mg", 0.0155, 0.4964, 0.2103], ["O", 0.1065, 0.3468, 0.8159], ["O", 0.3678, 0.3899, 0.922], ["O", 0.6682, 0.1319, 0.6353], ["O", 0.6759, 0.4322, 0.8061], ["Sn", 0.3092, 0.8661, 0.1635], ["Mg", 0.6213, 0.7154, 0.4805], ["O", 0.8438, 0.101, 0.3021], ["O", 0.8523, 0.8272, 0.6691], ["Mg", 0.6755, 0.2992, 0.6775], ["O", 0.2118, 0.741, 0.2349], ["O", 0.9103, 0.245, 0.613], ["Mg", 0.2422, 0.2628, 0.89], ["Mg", 0.9785, 0.2155, 0.771], ["Sn", 0.7887, 0.6844, 0.2887], ["O", 0.8728, 0.5793, 0.8761], ["Mg", 0.1761, 0.0645, 0.3313], ["O", 0.7125, 0.9615, 0.1192], ["O", 0.2922, 0.6457, 0.9799], ["Mg", 0.536, 0.0476, 0.5538], ["Mg", 0.1205, 0.4612, 0.6599], ["O", 0.5355, 0.1183, 0.1809], ["O", 0.9642, 0.8372, 0.0749], ["O", 0.7736, 0.2751, 0.1567], ["Mg", 0.1889, 0.8346, 0.4984], ["O", 0.083, 0.2175, 0.3552], ["Mg", 0.6706, 0.8087, 0.0424], ["O", 0.3194, 0.7439, 0.5409], ["Mg", 0.4642, 0.4993, 0.0215], ["O", 0.1854, 0.4536, 0.2409], ["O", 0.7141, 0.4425, 0.5858], ["O", 0.5964, 0.9516, 0.8395], ["O", 0.0031, 0.3258, 0.1533], ["Sn", 0.9098, 0.2678, 0.2959], ["Mg", 0.114, 0.0339, 0.0662], ["O", 0.5061, 0.3465, 0.6839], ["Mg", 0.3243, 0.576, 0.5249], ["O", 0.9431, 0.0683, 0.0393], ["O", 0.5552, 0.3268, 0.3173], ["O", 0.8004, 0.6858, 0.4681], ["Mg", 0.0427, 0.7922, 0.2295], ["Mg", 0.9156, 0.926, 0.9293], ["Mg", 0.9088, 0.2329, 0.0474], ["Mg", 0.7949, 0.1333, 0.5135], ["O", 0.2223, 0.9098, 0.02], ["Mg", 0.5426, 0.6638, 0.1941], ["Mg", 0.2682, 0.0768, 0.615], ["O", 0.478, 0.8358, 0.1372], ["O", 0.5215, 0.5707, 0.5229], ["Sn", 0.418, 0.0076, 0.8227], ["O", 0.3947, 0.1674, 0.5116], ["O", 0.6248, 0.4412, 0.0339], ["O", 0.7807, 0.8142, 0.9077], ["O", 0.3395, 0.184, 0.7599], ["O", 0.6454, 0.1967, 0.8939], ["O", 0.9212, 0.0129, 0.5311], ["O", 0.147, 0.5426, 0.4956], ["O", 0.6802, 0.5392, 0.295], ["O", 0.9712, 0.4208, 0.382], ["O", 0.0451, 0.8421, 0.8159], ["Sn", 0.697, 0.8178, 0.7503], ["Mg", 0.4183, 0.7952, 0.6635], ["O", 0.3506, 0.8454, 0.8305], ["Mg", 0.8039, 0.5278, 0.7187], ["Mg", 0.2944, 0.5344, 0.8323], ["Mg", 0.2513, 0.592, 0.1454], ["O", 0.4062, 0.9769, 0.6515], ["O", 0.0367, 0.7759, 0.5506], ["Mg", 0.3661, 0.1382, 0.1194], ["Mg", 0.9087, 0.6883, 0.0135], ["O", 0.8943, 0.3247, 0.905], ["O", 0.9508, 0.5266, 0.6306], ["O", 0.3221, 0.2499, 0.2465], ["O", 0.2982, 0.4663, 0.6713], ["O", 0.6792, 0.6442, 0.7532], ["Sn", 0.8854, 0.974, 0.1848], ["O", 0.8754, 0.8488, 0.3092], ["Sn", 0.9855, 0.9552, 0.687], ["Sn", 0.5567, 0.5239, 0.6912], ["Mg", 0.7134, 0.0795, 0.7904], ["Mg", 0.1742, 0.2899, 0.1693], ["O", 0.5636, 0.6684, 0.004], ["O", 0.4392, 0.6296, 0.7725], ["Mg", 0.6951, 0.5777, 0.9396], ["O", 0.0399, 0.5623, 0.0516], ["Mg", 0.1929, 0.7839, 0.9018], ["O", 0.1662, 0.293, 0.5656], ["Mg", 0.5829, 0.9445, 0.2555], ["Mg", 0.6704, 0.181, 0.2869], ["Mg", 0.3994, 0.4005, 0.2809], ["Mg", 0.4808, 0.2708, 0.8546], ["O", 0.1192, 0.5878, 0.8015], ["O", 0.1015, 0.09, 0.7024], ["O", 0.7751, 0.2848, 0.413], ["O", 0.5895, 0.8301, 0.61], ["O", 0.3388, 0.4123, 0.4426], ["Mg", 0.0038, 0.6941, 0.7105], ["Sn", 0.013, 0.4724, 0.9024], ["O", 0.9684, 0.6411, 0.2884], ["Mg", 0.6305, 0.4412, 0.4318], ["Mg", 0.4326, 0.7268, 0.9223], ["Sn", 0.3502, 0.3133, 0.5995]]}, "structure_after_r2scan": {"lattice_angstrom": [[11.292, 0.028, 0.062], [0.028, 11.264, 0.034], [0.062, 0.034, 11.422]], "sites_fractional": [["Mg", 0.6055, 0.0877, 0.0338], ["Mg", 0.9872, 0.615, 0.4695], ["O", 0.4262, 0.5413, 0.1834], ["Mg", 0.883, 0.8461, 0.4881], ["O", 0.5945, 0.0558, 0.3946], ["O", 0.1765, 0.007, 0.4897], ["O", 0.6222, 0.7721, 0.3172], ["Mg", 0.721, 0.3386, 0.9411], ["Mg", 0.8737, 0.3909, 0.5293], ["O", 0.7551, 0.6849, 0.1181], ["Mg", 0.4497, 0.1645, 0.3411], ["O", 0.0695, 0.9755, 0.2272], ["Mg", 0.6603, 0.4052, 0.1916], ["O", 0.2042, 0.1822, 0.0404], ["O", 0.4388, 0.1013, 0.9639], ["O", 0.3212, 0.0144, 0.2472], ["Mg", 0.052, 0.1502, 0.5361], ["Sn", 0.1584, 0.389, 0.4083], ["O", 0.8797, 0.0488, 0.8049], ["Mg", 0.0158, 0.4972, 0.2093], ["O", 0.1066, 0.347, 0.8178], ["O", 0.3694, 0.3895, 0.9218], ["O", 0.6668, 0.1294, 0.6376], ["O", 0.6722, 0.4306, 0.8042], ["Sn", 0.3165, 0.8651, 0.1613], ["Mg", 0.6209, 0.7166, 0.4826], ["O", 0.8445, 0.1011, 0.2999], ["O", 0.8517, 0.8275, 0.6696], ["Mg", 0.6773, 0.2981, 0.6758], ["O", 0.2165, 0.7413, 0.2326], ["O", 0.9066, 0.2468, 0.6186], ["Mg", 0.2424, 0.2629, 0.8916], ["Mg", 0.9777, 0.2155, 0.7734], ["Sn", 0.79, 0.6882, 0.2918], ["O", 0.8675, 0.5795, 0.8731], ["Mg", 0.174, 0.0621, 0.3309], ["O", 0.7138, 0.9635, 0.1174], ["O", 0.2927, 0.6406, 0.9805], ["Mg", 0.537, 0.0439, 0.5546], ["Mg", 0.1205, 0.4613, 0.6592], ["O", 0.5363, 0.1207, 0.1831], ["O", 0.9609, 0.8348, 0.0752], ["O", 0.776, 0.2775, 0.1601], ["Mg", 0.1892, 0.8348, 0.498], ["O", 0.0828, 0.2167, 0.3588], ["Mg", 0.6615, 0.8143, 0.0376], ["O", 0.3224, 0.7456, 0.5369], ["Mg", 0.464, 0.5018, 0.0201], ["O", 0.1863, 0.4559, 0.2404], ["O", 0.7141, 0.4428, 0.5851], ["O", 0.5938, 0.9486, 0.839], ["O", 0.006, 0.3242, 0.1561], ["Sn", 0.9114, 0.2672, 0.2976], ["Mg", 0.1165, 0.0339, 0.0671], ["O", 0.5059, 0.3443, 0.6812], ["Mg", 0.3254, 0.5769, 0.5232], ["O", 0.9455, 0.0691, 0.0389], ["O", 0.5583, 0.3269, 0.3183], ["O", 0.8023, 0.6863, 0.4698], ["Mg", 0.0457, 0.7917, 0.225], ["Mg", 0.9132, 0.9259, 0.9311], ["Mg", 0.91, 0.2349, 0.0502], ["Mg", 0.7954, 0.134, 0.5183], ["O", 0.2234, 0.9063, 0.0225], ["Mg", 0.5576, 0.6607, 0.1907], ["Mg", 0.2682, 0.0762, 0.6145], ["O", 0.4871, 0.8391, 0.137], ["O", 0.5215, 0.5698, 0.5214], ["Sn", 0.415, 0.0077, 0.823], ["O", 0.395, 0.1669, 0.5122], ["O", 0.6263, 0.4431, 0.0332], ["O", 0.7781, 0.8117, 0.9071], ["O", 0.3403, 0.1821, 0.7634], ["O", 0.6443, 0.1962, 0.8956], ["O", 0.9219, 0.0145, 0.5335], ["O", 0.1476, 0.5428, 0.4946], ["O", 0.688, 0.5372, 0.2956], ["O", 0.9725, 0.4215, 0.3825], ["O", 0.0431, 0.842, 0.8172], ["Sn", 0.6959, 0.8175, 0.75], ["Mg", 0.4167, 0.7964, 0.6615], ["O", 0.3453, 0.8452, 0.8292], ["Mg", 0.8024, 0.5276, 0.716], ["Mg", 0.2926, 0.5317, 0.8313], ["Mg", 0.2604, 0.5928, 0.1498], ["O", 0.4058, 0.977, 0.6533], ["O", 0.0375, 0.776, 0.5515], ["Mg", 0.3684, 0.1389, 0.1209], ["Mg", 0.8957, 0.6887, 0.0144], ["O", 0.8938, 0.3245, 0.907], ["O", 0.9512, 0.5262, 0.6308], ["O", 0.3233, 0.2512, 0.2471], ["O", 0.2982, 0.4656, 0.6707], ["O", 0.6762, 0.6438, 0.7482], ["Sn", 0.8855, 0.9739, 0.184], ["O", 0.8741, 0.8517, 0.3114], ["Sn", 0.9836, 0.9555, 0.6893], ["Sn", 0.5546, 0.5223, 0.6873], ["Mg", 0.7107, 0.0784, 0.7926], ["Mg", 0.177, 0.2924, 0.1687], ["O", 0.5602, 0.6687, 0.9953], ["O", 0.4362, 0.6289, 0.7678], ["Mg", 0.6885, 0.577, 0.9275], ["O", 0.0266, 0.5608, 0.0497], ["Mg", 0.1887, 0.782, 0.905], ["O", 0.1666, 0.2931, 0.5654], ["Mg", 0.5858, 0.9428, 0.2581], ["Mg", 0.6724, 0.1809, 0.2882], ["Mg", 0.4034, 0.4005, 0.2821], ["Mg", 0.4815, 0.2707, 0.8526], ["O", 0.1179, 0.5885, 0.801], ["O", 0.1006, 0.0894, 0.7022], ["O", 0.7777, 0.2831, 0.4166], ["O", 0.5902, 0.8327, 0.6102], ["O", 0.3394, 0.4125, 0.4415], ["Mg", 0.0019, 0.6951, 0.7109], ["Sn", 0.0092, 0.4738, 0.9008], ["O", 0.9697, 0.6428, 0.2875], ["Mg", 0.6338, 0.4402, 0.4307], ["Mg", 0.429, 0.7239, 0.9141], ["Sn", 0.3507, 0.3136, 0.5974]]}, "run_times": ["r²SCAN and HSE06 on the channel's crystal in our DFT code (4 atoms): 11 s on 16 vCPUs (Intel Xeon).", "melt, quench and vibrations of the glass with PET-MAD, 6 runs (121 atoms): 2,521 to 2,920 s each on 4 vCPUs (AMD EPYC).", "r²SCAN relaxation of the glass in our DFT code, 6 runs (121 atoms): 97 to 384 s each on 16 vCPUs (AMD EPYC, Intel Xeon).", "levels of the glass in our DFT code, once with HSE06 and twice with dielectric-dependent PBE0, 6 runs (121 atoms): 263 to 393 s each on 16 vCPUs (AMD EPYC).", "melt and quench of the insulator on the channel with PET-MAD, 10 runs (309 atoms): 650 to 1,788 s each on 16 vCPUs (AMD EPYC, Intel Xeon).", "r²SCAN relaxation of the stack in our DFT code, 10 runs (399 atoms): 354 to 1,580 s each on 16 vCPUs (AMD EPYC, Intel Xeon)."]}